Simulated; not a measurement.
{"formula": "KCoF3", "space_group": "Pm-3m", "property": "the elastic constants, and the bulk, shear and Young's moduli, in HSE06", "method": {"name": "small strains in HSE06, starting from the crystal as relaxed in HSE06", "program": "dft", "run_in": "HSE06", "as_run": ["There are no reliable elastic constants in HSE06. A cell loses over half of its gap, as it does where the electrons end in another state."], "in_general": "The crystal is relaxed in HSE06, with D3 dispersion if its ground state is in HSE06+D3 or has layers, chains or molecules, and strained slightly along each independent direction, in its magnetic order. Each cell's atoms are relaxed on a coarse k-mesh, and r²SCAN's change of stress on a fine one corrects for that, except in magnetic, correlated or nearly gapless insulators. The moduli are Hill's means at 0 K. The DFT code relaxes the crystal and each strained cell's atoms, and gives the stresses. Our own scripts combine them and fit the constants."}, "caution": "Some of these results are doubtful; see the notes after them.", "structure": {"cell": {"a": 4.085}, "sites": [["K", "1a", 0, 0, 0], ["Co", "1b", 0.5, 0.5, 0.5], ["F", "3c", 0, 0.5, 0.5]], "relaxed_in": "HSE06", "starting_structure": "a measured one from the Crystallography Open Database"}, "values": {"bulk_modulus_in_HSE06_in_GPa": null, "shear_modulus_in_HSE06_in_GPa": null, "Young's_modulus_in_HSE06_in_GPa": null}, "notes_on_the_results": {"notes": ["There are no reliable elastic constants in HSE06. A cell loses over half of its gap, as it does where the electrons end in another state.", "A linear fit to the stresses all the same gives, in GPa, C₁₁ = 145, C₁₂ = 42.4, C₄₄ = 37.5 (atoms relaxed under strains of about 1%, averaged over magnetic domains). Hill's mean of those gives a bulk modulus of 76.6 GPa and a shear modulus of 42.6 GPa. These numbers may be far off, and don't count as results."]}, "run_times": {"this_calculation": ["HSE06 relaxation in a fixed cell for the elastic constants, 5 runs (10 atoms, 108 k-points, spin-polarised, 1 step): 86 s to 3.6 min each on 16 vCPUs (AMD EPYC), summing to 11 min."]}}